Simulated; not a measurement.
{"title": "Selective deposition: binding and first reactions of RuO₄ [ruthenium tetroxide] on Ru(0001), with a quarter layer of O in hcp hollows (2×2)", "notation": "A star marks what is bound to the surface.", "series": [{"series": "Selective deposition: RuO₄ [ruthenium tetroxide] on each surface", "what_changes": "the surface"}, {"series": "Selective deposition: each precursor on Ru(0001), with a quarter layer of O in hcp hollows (2×2)", "what_changes": "the precursor"}], "method": {"slab": "The slab was cut from the bulk crystal, with 4 atomic layers. The lowest 2 are held at the bulk's places. For this record DFT relaxed all but the 32 held atoms of the slab's 68 (Ru₆₄O₄), in a periodic cell of 10.79 by 10.79 Å at 120° (1.01 nm²) that is 25 Å high.", "dft": "Plane-wave PAW DFT, with a cutoff of 540 eV (around which the plane waves fade out), a 3×3 mesh of k-points shifted from Γ by 0.5 and 0.5 of a step, Gaussian smearing of 0.2 eV and a dipole correction. Each gas is one molecule in a box, at the same cutoff. Structures were converged on r²SCAN+rVV10's own forces, to 0.03 eV/Å unless a doubt says otherwise, by our optimiser, in which a learned potential only chooses the next point. Each energy is then a single point with a search for lower electronic states, magnetic ones included. The values in optB88-vdW, rev-vdW-DF2 and RPBE are such single points on r²SCAN+rVV10's structures, and not those methods' own minima or saddles. RPBE has no dispersion term, so can put a state that dispersion binds, as it does a large adsorbed molecule, far too high.", "search_for_poses": "Poses of the whole molecule were proposed by the learned potential PET-MAD-S 1.6.0 and another learned potential, from 208 starts and by brief heating. DFT relaxed 6 of the lowest. The bound state is the lowest that stayed whole, of those and of the reactions' own starts, and a lower one may exist.", "search_for_reactions": "The sorts of reaction were chosen by rule, from the molecule's groups and the face's sites. Each was searched with the potential PET-MAD (PET-MAD-S 1.6, learned from r²SCAN without spin), with D3(BJ) added, from many docked starts at a few sites of each kind and from the lowest poses, by climbing from half-made bonds and by driving them. DFT followed the likeliest paths of the likeliest sorts, going by their tops and by how firmly their products are held. A product is its own path's, and a lower one may lie at another site. A saddle has a negative curvature in DFT, and was followed down on both sides. No barrier was searched for between the gas, the bound state and a path's own start. A lower path, or another reaction altogether, may exist.", "warnings": "The optimiser's points go through the program's interface for dynamics, which can warn of a trajectory's energy whenever the search jumps to an unrelated structure. A real change of electronic state at a given structure shows against its single point, and is then listed as a doubt.", "states": "All of these are r²SCAN+rVV10's, unless a key names another method. An atom's number is its place in the cell, and a bonded neighbour is any atom within about 1.3 times the sum of the covalent radii, which at a saddle can be a mere contact. Energies count from the surface before the step, with any arriving gas far away. An imaginary wavenumber is from DFT's curvature along a direction that the optimiser's model gave, so its size is a lower limit. Atoms' moments are Hirshfeld's. Where a molecule has no bound empty level, its LUMO is a state of its box. A d band's centre is taken from 10 eV below the Fermi level to 5 eV above. The dipole is the whole cell's, and is positive where its positive end is on top. Lists of vibrations hold the other atoms still, and so can give a smaller imaginary one. Positions are those of the molecule and the atoms that hold it, with the vacuum along +z."}, "known_errors": ["This method's transition states missed our check against measurements: r²SCAN+rVV10 put 18 of 19, mostly of small molecules on silicon and metals, lower against the gas than experiments do, and was off by 0.38 eV on average (76% of their mean size, or 3.7 decades in a rate at 250 °C), and rev-vdW-DF2 by 0.30 eV (59%). A second check judged r²SCAN+rVV10's mean errors by pass marks that we fixed beforehand. Its measurements are mostly of small molecules, and its desorptions mostly of weakly bound ones, near 200 K. The 55 free-energy barriers to desorption from metals were 22% off, mostly too high, which passes, but is no better than guessing one value for all (rev-vdW-DF2 was 30% off, mostly too low, and misses). Without Au and Ag r²SCAN+rVV10's error is 32%, which would miss. The 31 on bare oxides and graphite were 18% off, which passes (rev-vdW-DF2 was 29% off, and misses). The 20 prefactors of desorption were 1.5 decades off, mostly too high, which only just passes, but is no better than guessing one value for all. The 16 free-energy barriers to a first reaction on metals were 26% off, mostly too low, which misses (rev-vdW-DF2 was 26% off, mostly too low, and misses). The 14 free-energy barriers to a layer's decomposition on metals were 51% off, mostly too high, which misses, and is no better than guessing one value for all (rev-vdW-DF2 was 50% off, and misses). The worst was four times too high, in a perfect layer that left its fragments no free site, and 3 more layers gave no value. The 10 chances that a precursor reacts at a collision were 4.2 decades off, too high in 8, which misses, and is no better than guessing one value for all (rev-vdW-DF2 was 4.0 decades off, too high in 8, and misses). About half of those references are our estimates from the dose that saturates a face, whereas the calculation is for its best site. The 12 chances that H₂ or CH₄ reacts at a collision with a metal were 1.6 decades off, too high in 12, which passes (rev-vdW-DF2 was 1.0 decades off, too high in 10, and passes). The 43 full layers' densities were 27% off, which misses. On metals the outcome was right for 42 of 43 molecules that react on heating, and 18 of 27 that leave whole, which misses. Another 5 of its slowest cases hadn't ended. No rate was checked for a precursor of Mo, Ru or Hf, on a native oxide, or for any precursor on a layer.", "In r²SCAN+rVV10, 39 bound states moved by 0.02 eV on average (1% of the binding), and by 0.2 eV at most. The tops of 34 fastest reactions moved by 0.11 eV (11% of the barrier): four were lower by 0.1 to 0.5 eV, and three were higher, the worst by 0.8 and 1.2 eV. Once a slower reaction's top fell by 0.5 eV, which made it the fastest. Both searches share their potentials and their rules for sites, so they can miss the same path.", "Outside the rates, energies are electronic ones, extrapolated to no smearing, with no zero-point, thermal or entropy terms and no spin–orbit coupling. They hold for this slab and coverage, and the slab's size wasn't varied for this case.", "The face is one ideal slab, without steps, defects or impurities other than any that its description names, and it carries one such molecule in each cell.", "These are calculated steps on ideal slabs, and no forecast of whether or where a film grows, even where the methods agree. A rule that we built on such steps called 22 of 50 published cases of selective deposition rightly (44%), where always saying “no selectivity” gets 25."], "doubts": ["Some of these results are doubtful; see the notes after them."], "binding": {"value": {"quantity": "adsorption energy, which is negative where it binds. With its sign turned it's the barrier to desorption, if none lies in the way of adsorption", "eV": {"r²SCAN+rVV10": -3.78, "optB88-vdW": -3.16, "rev-vdW-DF2": -3.11, "RPBE": -1.3}, "agreement": "The slab's 3 methods with dispersion agree on the sign, and span 0.67 eV, or 18% of r²SCAN+rVV10's value. RPBE, without dispersion, has the same sign as r²SCAN+rVV10."}, "relaxed_poses_above_the_lowest_in_r²SCAN+rVV10_eV": "0.00 (it reacted), 0.97, 0.97, 0.97, 0.98, 1.19. These are the relaxations' own energies, before any search for a lower magnetic state.", "held_by": "8 bonds between its O and the face's Ru and 1 bond between its Ru and the face's Ru", "shortest_distances_Å": {"its O to the face's Ru": 2.08, "its Ru to the face's Ru": 2.79}, "its_most_stretched_bond": "Ru–O, by 18%", "states": {"the surface alone": {"bonded_neighbours_Å": {"Ru49": "O65 2.00, 9 Ru at 2.54 to 2.86", "Ru59": "O68 2.00, 9 Ru at 2.54 to 2.86"}, "bader_charges_e": {"Ru49": 0.24, "Ru59": 0.24}, "work_function_eV": 5.29, "d_band_centres_from_the_fermi_level_eV": {"Ru49": -1.88, "Ru59": -1.88}, "dipole_e_Å": -0.09}, "the free molecule": {"bonded_neighbours_Å": {"Ru69": "O73 1.68, O70 1.68, O72 1.68, O71 1.68", "O72": "Ru69 1.68", "O73": "Ru69 1.68"}, "bader_charges_e": {"Ru69": 2.42, "O72": -0.61, "O73": -0.61}, "homo_lumo_gap_eV": {"r²SCAN+rVV10": 3.5}}, "the bound molecule": {"bonded_neighbours_Å": {"Ru49": "O65 2.02, O73 2.08, 9 Ru at 2.57 to 2.85", "Ru59": "O68 2.02, O72 2.08, 9 Ru at 2.57 to 2.85", "Ru69": "O70 1.65, O71 1.94, O72 1.99, O73 1.99, Ru54 2.79", "O72": "Ru69 1.99, Ru59 2.08, Ru54 2.15, Ru58 2.16", "O73": "Ru69 1.99, Ru49 2.08, Ru54 2.15, Ru53 2.16"}, "bader_charges_e": {"Ru49": 0.44, "Ru59": 0.44, "Ru69": 1.69, "O72": -0.95, "O73": -0.94, "sum over the atoms from the gas": -1.75}, "work_function_eV": 5.65, "dipole_e_Å": -0.29}}, "vibrations": {"method": "r²SCAN+rVV10, harmonic, with imaginary wavenumbers written as negative", "moving_atoms": "O4Ru", "zero_point_energy_less_the_reactants_eV": -0.02, "wavenumbers_per_cm": [981, 522, 516, 477, 418, 387, 361, 351, 334, 324, 190, 183, 175, 78, 64]}, "positions_Å": "Ru49 1.38 0.73 12.41; Ru50 -0.02 3.21 12.43; Ru53 3.98 0.72 12.42; Ru54 2.71 3.11 12.21; Ru55 1.26 5.42 12.43; Ru58 5.42 3.20 12.42; Ru59 4.11 5.45 12.41; Ru69 2.48 3.24 14.99; O70 2.45 3.26 16.64; O71 1.03 4.08 14.01; O72 3.92 3.91 13.80; O73 2.62 1.66 13.80"}, "reactions": [{"sort": "scission of its Ru–O bond", "equation": "RuO₄ → RuO₃* + O*", "reacting_bonds": {"where_the_path's_search_began": "with the molecule's Ru brought to a Ru atom bonded to nine Ru, and its O to a Ru atom bonded to one O and nine Ru", "bonds_to_break": ["Ru69–O71"], "pairs_that_the_search_drew_together": ["Ru69–Ru64", "O71–Ru52"]}, "outcome": "One saddle was found on the path.", "values": [{"quantity": "barrier, from the bound molecule to the highest saddle", "eV": {"r²SCAN+rVV10": 0.27, "optB88-vdW": 0.32, "rev-vdW-DF2": 0.3, "RPBE": 0.3}, "agreement": "The slab's 3 methods with dispersion span 0.05 eV, or 19% of r²SCAN+rVV10's value."}, {"quantity": "energy of the highest saddle, from the reactants apart", "eV": {"r²SCAN+rVV10": -3.51, "optB88-vdW": -2.84, "rev-vdW-DF2": -2.81, "RPBE": -1.0}, "agreement": "The slab's 3 methods with dispersion agree on the sign, and span 0.70 eV, or 20% of r²SCAN+rVV10's value. RPBE, without dispersion, has the same sign as r²SCAN+rVV10."}, {"quantity": "reaction energy with all the products on the surface, from the reactants apart", "eV": {"r²SCAN+rVV10": -3.71, "optB88-vdW": -2.97, "rev-vdW-DF2": -2.96, "RPBE": -1.18}, "agreement": "The slab's 3 methods with dispersion agree on the sign, and span 0.75 eV, or 20% of r²SCAN+rVV10's value. RPBE, without dispersion, has the same sign as r²SCAN+rVV10."}], "notes": ["In optB88-vdW the atoms' moments differ much from r²SCAN+rVV10's in the saddle.", "In rev-vdW-DF2 the atoms' moments differ much from r²SCAN+rVV10's in the saddle.", "In RPBE the atoms' moments differ much from r²SCAN+rVV10's in the saddle."], "states": [{"state": "the path's start", "is": "a minimum", "energy_eV": -3.78, "lengths_Å": {"Ru69–O71": 1.99, "Ru69–Ru64": 2.79, "O71–Ru52": 2.16}, "bonded_neighbours_Å": {"Ru52": "O66 2.03, O71 2.16, 9 Ru at 2.56 to 2.87", "Ru64": "O71 2.15, O73 2.15, 10 Ru at 2.54 to 2.79", "Ru69": "O72 1.65, O70 1.94, O73 1.99, O71 1.99, Ru64 2.79", "O71": "Ru69 1.99, Ru49 2.08, Ru64 2.15, Ru52 2.16"}, "bader_charges_e": {"Ru52": 0.41, "Ru64": 0.34, "Ru69": 1.69, "O71": -0.95, "sum over the atoms from the gas": -1.76}, "work_function_eV": 5.65, "dipole_e_Å": -0.29, "other_bonds_since_the_reactants": "Ru49–O71, Ru59–O73, Ru60–O70, Ru61–O70, Ru63–O73, Ru64–O71 and Ru64–O73 formed"}, {"state": "the saddle", "is": "a saddle", "energy_eV": -3.51, "lengths_Å": {"Ru69–O71": 2.18, "Ru69–Ru64": 2.68, "O71–Ru52": 2.09}, "imaginary_wavenumber_per_cm": 66, "bonded_neighbours_Å": {"Ru52": "O66 2.03, O71 2.09, 9 Ru at 2.56 to 2.88", "Ru64": "O71 2.07, O73 2.09, 10 Ru at 2.58 to 2.75", "Ru69": "O72 1.67, O70 1.92, O73 2.00, O71 2.18, Ru64 2.68", "O71": "Ru49 2.03, Ru64 2.07, Ru52 2.09, Ru69 2.18"}, "bader_charges_e": {"Ru52": 0.44, "Ru64": 0.34, "Ru69": 1.64, "O71": -0.9, "sum over the atoms from the gas": -1.75}, "moments_muB": {"cell": 1.05, "Ru52": 0.0, "Ru64": -0.09, "Ru69": 0.95, "O71": 0.03}, "work_function_eV": 5.62, "dipole_e_Å": -0.27, "other_bonds_since_the_reactants": "Ru49–O71, Ru59–O73, Ru60–O70, Ru61–O70, Ru63–O73 and Ru64–O73 formed"}, {"state": "the path's end", "is": "a minimum", "energy_eV": -3.71, "lengths_Å": {"Ru69–O71": 2.94, "Ru69–Ru64": 2.6, "O71–Ru52": 1.97}, "bonded_neighbours_Å": {"Ru52": "O71 1.97, O66 2.05, 9 Ru at 2.58 to 2.87", "Ru64": "O73 2.04, O71 2.04, 10 Ru at 2.60 to 2.76", "Ru69": "O72 1.65, O70 1.93, O73 1.96, Ru64 2.60, Ru60 2.97", "O71": "Ru52 1.97, Ru49 1.98, Ru64 2.04"}, "bader_charges_e": {"Ru52": 0.49, "Ru64": 0.39, "Ru69": 1.48, "O71": -0.84, "sum over the atoms from the gas": -1.78}, "moments_muB": {"cell": 0.74, "Ru52": 0.0, "Ru64": -0.03, "Ru69": 0.65, "O71": 0.01}, "work_function_eV": 5.58, "dipole_e_Å": -0.25, "other_bonds_since_the_reactants": "Ru49–O71, Ru59–O73, Ru60–Ru69, Ru60–O70, Ru61–O70, Ru63–O73, Ru64–O71 and Ru64–O73 formed"}], "vibrations_at_its_top": {"method": "r²SCAN+rVV10, harmonic, with imaginary wavenumbers written as negative", "moving_atoms": "O4Ru2", "zero_point_energy_less_the_reactants_eV": -0.04, "wavenumbers_per_cm": [944, 514, 479, 435, 407, 403, 391, 327, 312, 287, 225, 197, 180, 148, 130, 101, 67, -67]}, "positions_Å": {"the saddle": "Ru49 -3.98 10.13 12.40; Ru52 -2.66 7.86 12.41; Ru59 -6.70 5.40 12.41; Ru60 -8.12 7.89 12.41; Ru61 -6.85 10.09 12.43; Ru63 -4.11 5.38 12.41; Ru64 -5.37 7.77 12.29; Ru69 -5.86 8.00 14.91; O70 -7.32 8.91 14.08; O71 -4.12 8.59 13.73; O72 -5.31 8.38 16.44; O73 -5.52 6.36 13.83", "the path's end": "Ru49 -3.98 10.12 12.40; Ru52 -2.65 7.84 12.39; Ru59 -6.69 5.40 12.42; Ru60 -8.14 7.88 12.34; Ru61 -6.86 10.09 12.42; Ru63 -4.10 5.36 12.39; Ru64 -5.39 7.79 12.49; Ru69 -6.52 7.84 14.84; O70 -7.76 9.06 14.02; O71 -3.93 8.60 13.67; O72 -5.83 8.33 16.25; O73 -5.63 6.35 13.92"}}], "rates": {"about": "Rates are by transition-state theory, from each named method's energies on r²SCAN+rVV10's structures, with a value for each temperature. The spread is the range of the methods' logarithms. rev-vdW-DF2 and optB88-vdW are close kin, so their agreement shows little. Gases are ideal, with their translation, rigid rotation, symmetry number and spin. Calculated vibrations are r²SCAN+rVV10's harmonic ones, of the whole molecule and of the surface's light atoms that it engages. A small imaginary one counts as real, and any under 50 cm⁻¹ is raised to that. Every site is taken to cover 0.2 nm², to match the calculated one, to ignore its neighbours and to trap each molecule that strikes it while it's empty. Desorption follows from that by detailed balance. “At once” marks a constant over kT/h, about 10¹³ s⁻¹, where this theory fails and no spread is given. A reaction's rate is how fast an unreacted site is converted for good, if that were its only reaction. A product can fall back until its by-product leaves, or until a further step uses it up, which is assumed to take a second. Only the time that a site spends unreacted is counted, so a rate can exceed that step's. The rate includes the wait for a molecule, so it can't exceed the collisions, and methods that all reach that limit may still differ on the barrier. Tunnelling, other conformers and a weakly bound molecule's free gliding are left out, so the spread isn't the whole error. These are single steps on an ideal face, and not rates of growth.", "celsius": [150, 250, 350, 450], "gas_pressure_Pa": 10, "log10_collisions_with_a_site_per_second": [4.3, 4.3, 4.2, 4.2], "the_whole_molecule": {"vibrations": "calculated", "entropy_of_adsorption_J_per_mol_K_at_250_C_and_1_bar": -173, "desorption": {"log10_prefactor_per_second_at_250_C": 17.1, "arrhenius_activation_energy_eV_at_250_C": {"r²SCAN+rVV10": 3.71, "rev-vdW-DF2": 3.05, "optB88-vdW": 3.09}, "log10_rate_constant_per_second": {"r²SCAN+rVV10": [-27.2, -18.7, -13.0, -8.9], "rev-vdW-DF2": [-19.3, -12.3, -7.6, -4.2], "optB88-vdW": [-19.8, -12.7, -8.0, -4.6], "spread": [7.9, 6.4, 5.4, 4.7]}}, "log10_share_of_sites_taken_if_it_did_not_react": {"r²SCAN+rVV10": [0.0, 0.0, 0.0, 0.0], "rev-vdW-DF2": [0.0, 0.0, 0.0, 0.0], "optB88-vdW": [0.0, 0.0, 0.0, 0.0], "spread": [0.0, 0.0, 0.0, 0.0]}}, "reactions": [{"equation": "RuO₄ → RuO₃* + O*", "note": "By r²SCAN+rVV10 at 150 °C its product mostly falls back, so its rate rests on the assumed further step, and would be higher if that is quicker, as when its parts move apart on the metal or one of them desorbs.", "vibrations": "calculated", "over_its_transition_state_from_the_bound_molecule": {"log10_prefactor_per_second_at_250_C": 13.0, "arrhenius_activation_energy_eV_at_250_C": {"r²SCAN+rVV10": 0.27, "rev-vdW-DF2": 0.3, "optB88-vdW": 0.31}, "log10_rate_constant_per_second": {"r²SCAN+rVV10": [9.8, 10.4, 10.8, 11.1], "rev-vdW-DF2": [9.4, 10.1, 10.6, 10.9], "optB88-vdW": [9.2, 10.0, 10.4, 10.8], "spread": [0.6, 0.4, 0.4, 0.3]}}, "log10_reverse_rate_constant_per_second": {"r²SCAN+rVV10": [10.5, 11.0, 11.3, 11.5], "rev-vdW-DF2": [11.2, 11.5, 11.7, 11.9], "optB88-vdW": [11.4, 11.7, 11.9, 12.0], "spread": [0.9, 0.7, 0.6, 0.5]}, "log10_rate_of_first_reaching_its_product_per_site_per_second": {"r²SCAN+rVV10": [4.3, 4.3, 4.2, 4.2], "rev-vdW-DF2": [4.3, 4.3, 4.2, 4.2], "optB88-vdW": [4.3, 4.3, 4.2, 4.2], "spread": [0.0, 0.0, 0.0, 0.0]}, "log10_rate_per_site_per_second": {"r²SCAN+rVV10": [-0.8, -0.6, -0.5, -0.4], "rev-vdW-DF2": [-1.8, -1.4, -1.2, -1.0], "optB88-vdW": [-2.2, -1.7, -1.4, -1.2], "spread": [1.4, 1.1, 0.9, 0.8]}}]}, "notes_on_the_results": {"doubts": ["The search for poses also met a reacted state (RuO₄ → RuO₂* + O* + O*) at about -4.7 eV in r²SCAN+rVV10, below the bound molecule and every product on the surface that is given. No path to it is given, so the molecule may be held more firmly than these values and rates suggest."]}, "run_times": ["placing of the adsorbate's starts, by geometry alone: 2 s on 4 vCPUs (AMD EPYC).", "relaxations with a learned potential, and not DFT, 2 runs (73 atoms): 1 to 12 s each on one shared H100.", "anneals by molecular dynamics, and relaxations with a learned potential, and not DFT, 2 runs (73 atoms): 13 to 32 s each on one shared H100.", "search for poses with the learned potential PET-MAD-S 1.6.0 and D3 (73 atoms): 473 s on 16 vCPUs (Intel Xeon).", "r²SCAN+rVV10 relaxation, with the learned potential PET-MAD choosing the steps, 9 runs (68 to 73 atoms): 121 to 1,064 s each on 16 vCPUs (AMD EPYC, Intel Xeon).", "r²SCAN+rVV10 single point, with a search for lower electronic states, 7 runs (68 to 73 atoms): 807 to 2,634 s each on 16 vCPUs (AMD EPYC, Intel Xeon).", "r²SCAN+rVV10 relaxation of a molecule in the DFT code, with the learned potential PET-MAD choosing the steps (5 atoms): 27 s on 8 vCPUs (AMD EPYC).", "r²SCAN+rVV10 single point of a molecule in the DFT code, with a search for lower electronic states (5 atoms): 35 s on 8 vCPUs (AMD EPYC).", "search for the step's paths with the learned potential PET-MAD and D3(BJ) (73 atoms): 2,314 s on 16 vCPUs (Intel Xeon).", "r²SCAN+rVV10 search for saddles and their ends in the DFT code, with the learned potential PET-MAD choosing the steps, 2 runs (73 atoms): 10,844 to 16,540 s each on 32 vCPUs (AMD EPYC, Intel Xeon).", "r²SCAN+rVV10 single point, with a search for lower electronic states, 4 runs (73 atoms): 346 to 911 s each on 32 vCPUs (AMD EPYC, Intel Xeon).", "r²SCAN+rVV10 relaxation, with the learned potential PET-MAD choosing the steps (73 atoms): 1,361 s on 32 vCPUs (Intel Xeon).", "rev-vdW-DF2 single point of a molecule in the DFT code, with a search for lower electronic states (5 atoms): 14 s on 8 vCPUs (AMD EPYC).", "optB88-vdW single point of a molecule in the DFT code, with a search for lower electronic states (5 atoms): 13 s on 8 vCPUs (AMD EPYC).", "RPBE single point of a molecule in the DFT code, with a search for lower electronic states (5 atoms): 11 s on 8 vCPUs (AMD EPYC).", "rev-vdW-DF2 single point, with a search for lower electronic states, 2 runs (68 to 73 atoms): 574 to 975 s each on 16 vCPUs (Intel Xeon).", "optB88-vdW single point, with a search for lower electronic states, 2 runs (68 to 73 atoms): 306 to 350 s each on 16 vCPUs (AMD EPYC, Intel Xeon).", "RPBE single point, with a search for lower electronic states, 2 runs (68 to 73 atoms): 275 to 410 s each on 16 vCPUs (AMD EPYC, Intel Xeon).", "rev-vdW-DF2 single points on 3 structures in the DFT code, with a search for lower electronic states (73 atoms): 804 s on 32 vCPUs (AMD EPYC).", "optB88-vdW single points on 3 structures in the DFT code, with a search for lower electronic states (73 atoms): 1,024 s on 32 vCPUs (Intel Xeon).", "RPBE single points on 3 structures in the DFT code, with a search for lower electronic states (73 atoms): 1,517 s on 32 vCPUs (Intel Xeon).", "r²SCAN+rVV10 force constants by finite differences in the DFT code, 2 runs (68 to 73 atoms): 354 to 2,354 s each on 16 vCPUs (AMD EPYC, Intel Xeon).", "r²SCAN+rVV10 force constants by finite differences in the DFT code (5 atoms): 96 s on 8 vCPUs (AMD EPYC).", "r²SCAN+rVV10 force constants by finite differences in the DFT code, 2 runs (73 atoms): 1,893 to 5,569 s each on 32 vCPUs (AMD EPYC, Intel Xeon)."]}